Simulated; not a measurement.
{"formula": "ZnTiSb(PO4)3", "space_group": "R3c", "property": "effective masses", "method": {"name": "r²SCAN without spin–orbit coupling or phonons, as the bare bands' conductivity masses, averaged over each edge's carriers at 300 K", "program": "The DFT code and BoltzTraP2 26.3.1"}, "notes": ["A carrier's mass is the harmonic mean over directions.", "The distance to the next band is the least at one k-point, among the states within 0.1 eV of the edge.", "A density-of-states mass gives the effective density of states at 300 K, and can lie under the conductivity mass where a band isn't parabolic.", "Values are capped at 50 mₑ. A heavier mass is only rough, and the interpolation's noise can make it far too light.", "Coordinates of k are in the reciprocal axes of the conventional cell.", "The remaining notes are on the crystal's structure and ground state.", "The gap in r²SCAN is typically 20 to 30% too narrow, by our tests."], "caution": "Some of these results are doubtful; see the notes after them.", "structure": {"cell": {"a": 8.827, "c": 19.518}, "sites": [["Zn", "6a", 0, 0, -0.0005], ["Ti", "6a", 0, 0, 0.1549], ["Sb", "6a", 0, 0, 0.3403], ["P", "18b", 0.0027, 0.3198, 0.2557], ["O", "18b", -0.002, 0.1669, 0.9191], ["O", "18b", 0.0035, 0.2549, 0.3266], ["O", "18b", 0.005, 0.1934, 0.1998], ["O", "18b", 0.1665, 0.0015, 0.5773]], "relaxed_in": "r²SCAN", "starting_structure": "a calculated one from the Materials Project"}, "values": {"electron_mass_mₑ": "over 50", "electron_masses_by_direction_mₑ": {"in the ab plane": "over 50", "along c": "over 50"}, "electron_density_of_states_mass_mₑ": 39, "effective_density_of_conduction_states_at_300_K_per_cm3": 6.2e+21, "conduction_bottom_at": "near k = (0.2, 0.4, 1)", "distance_to_the_next_conduction_band_eV": 0.0, "hole_mass_mₑ": 3.5, "hole_masses_by_direction_mₑ": {"in the ab plane": 3.0, "along c": 5.2}, "hole_density_of_states_mass_mₑ": 3.8, "effective_density_of_valence_states_at_300_K_per_cm3": 1.9e+20, "valence_top_at": "Γ", "distance_to_the_next_valence_band_eV": 0.22}, "ground_state": {"method": "r²SCAN", "program": "dft", "energy_above_hull_meV_per_atom": 93, "magnetic_order": "none"}, "notes_on_the_results": {"notes": ["Electrons, whose edge lies at a point near k = (0.2, 0.4, 1): 91 mₑ in the ab plane and 68 along c, with a harmonic mean of 82. Their density-of-states mass, with all bands and valleys, is 39.4 mₑ. At the edge's own wavevector, the next band lies 0.01 eV higher. Among the states within 0.1 eV of the edge, that vertical distance falls to zero."], "on_the_method": {"known_error": "We have no test on bands as narrow as its electrons' and holes', whose masses depend strongly on the functional, and whose real carriers often hop as small polarons."}}, "run_times": {"this_property": ["r²SCAN single point with band energies, 6 runs (36 atoms, 3×3×3 k-mesh): from 16 s (bands at 39 k-points) to 1.7 min (bands at 151 k-points) on 16 vCPUs (Intel Xeon), summing to 5.8 min.", "r²SCAN single point with band energies (36 atoms, 3×3×3 k-mesh, bands at 1 k-point): 29 s on 4 vCPUs (Intel Xeon).", "BoltzTraP2, band interpolation and Boltzmann transport (36 atoms, 8 bands, 306 irreducible k-points): 8 s on 4 vCPUs (Intel Xeon).", "Together these used 95 vCPU-minutes."]}}